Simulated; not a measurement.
{"series": "The ions of TiCl₄₋ₙ(OiPr)ₙ, in the gas", "what_changes": "the number of Cl ligands that OiPr replaces, n", "about": "These values are gathered from the members' own records, and the series may have further members that aren't given here. A pair of members is compared in the methods that have both. The methods disagree on it if two put it in opposite orders, each by more than any stated margin, and it's otherwise too close to tell if one is within that margin. Signs are counted likewise. A percentage is null where the mean size is within the margin. Agreement between methods doesn't show that they're right.", "quantities": [{"quantity": "the vertical ionisation energy, in eV", "methods_and_checks": ["Single points in PySCF, in a triple-zeta basis with diffuse functions (quadruple zeta for CCSD(T)), on ωB97X-D3(BJ) structures, with a shared spin–orbit shift and, unless the value is vertical, zero-point energy. A member may never have been made. The check that follows covers only the members that are marked as within it. On 24 measured vertical ionisation energies of transition metals' compounds (d⁰ and d¹⁰ halides and oxides, metallocenes and two carbonyls), ωB97M-V is off by a mean of 0.22 eV (2.3%), which passes the limit of 5% that was set beforehand, as do its trends."], "members": [{"member": "TiCl4", "note": "It's within the check.", "ωB97M-V": 11.83, "PBE0-D3(BJ)": 11.47, "r²SCAN-D4": 11.17, "B2GP-PLYP-D3(BJ)": 11.67, "CCSD(T)": 11.81}, {"member": "TiCl3(OiPr)", "note": "In B2GP-PLYP-D3(BJ), TiCl3(OiPr)⁺ at the neutral's structure slid away from the electronic state that it started in.", "ωB97M-V": 11.05, "PBE0-D3(BJ)": 10.59, "r²SCAN-D4": 10.24, "B2GP-PLYP-D3(BJ)": 11.09}, {"member": "Ti(OiPr)4", "ωB97M-V": 9.2, "PBE0-D3(BJ)": 8.71, "r²SCAN-D4": 8.3, "B2GP-PLYP-D3(BJ)": 9.16}], "agreement": {"margin": 0.05, "all methods": {"on_each_member's_sign": {"agree": 3, "disagree": 0}, "on_each_pair's_order": {"agree": 3, "disagree": 0}}, "PBE0-D3(BJ) against ωB97M-V": {"on_each_member's_sign": {"agree": 3, "disagree": 0}, "on_each_pair's_order": {"agree": 3, "disagree": 0}, "mean_difference": -0.437, "mean_absolute_difference_as_percent_of_the_mean_size": 4.1, "mean_absolute_difference_in_changes_between_members_as_percent_of_their_mean_size": 4.9}, "r²SCAN-D4 against ωB97M-V": {"on_each_member's_sign": {"agree": 3, "disagree": 0}, "on_each_pair's_order": {"agree": 3, "disagree": 0}, "mean_difference": -0.79, "mean_absolute_difference_as_percent_of_the_mean_size": 7.4, "mean_absolute_difference_in_changes_between_members_as_percent_of_their_mean_size": 9.1}, "B2GP-PLYP-D3(BJ) against ωB97M-V": {"on_each_member's_sign": {"agree": 3, "disagree": 0}, "on_each_pair's_order": {"agree": 3, "disagree": 0}, "mean_difference": -0.0533, "mean_absolute_difference_as_percent_of_the_mean_size": 0.7, "mean_absolute_difference_in_changes_between_members_as_percent_of_their_mean_size": 7.6}}}, {"quantity": "the adiabatic ionisation energy, in eV", "methods_and_checks": ["Single points in PySCF, in a triple-zeta basis with diffuse functions (quadruple zeta for CCSD(T)), on ωB97X-D3(BJ) structures, with a shared spin–orbit shift and, unless the value is vertical, zero-point energy. A member may never have been made. Each ion has the lowest form that any start reached. Other isomers weren't searched for, and may lie lower. The check that follows covers only the members that are marked as within it. On 23 measured adiabatic ionisation energies of transition metals' compounds (small oxides, carbonyls, Cp compounds and three monofluorides), ωB97M-V is off by a mean of 0.22 eV (2.9%), which passes the limit of 5% that was set beforehand, as do its trends."], "members": [{"member": "TiCl4", "ωB97M-V": 11.32, "PBE0-D3(BJ)": 11.15, "r²SCAN-D4": 11.11, "B2GP-PLYP-D3(BJ)": 11.29, "CCSD(T)": 11.39}, {"member": "TiCl3(OiPr)", "note": "In ωB97M-V the form found of TiCl3(OiPr)⁺ lies 0.67 eV above TiCl3 and OiPr⁺ (rearranged), so it's at best metastable, and a loose complex of those would be lower.", "ωB97M-V": 10.19, "PBE0-D3(BJ)": 10.01, "r²SCAN-D4": 9.86, "B2GP-PLYP-D3(BJ)": 10.21}, {"member": "Ti(OiPr)4", "ωB97M-V": 8.49, "PBE0-D3(BJ)": 8.29, "r²SCAN-D4": 8.15, "B2GP-PLYP-D3(BJ)": 8.46}], "agreement": {"margin": 0.05, "all methods": {"on_each_member's_sign": {"agree": 3, "disagree": 0}, "on_each_pair's_order": {"agree": 3, "disagree": 0}}, "PBE0-D3(BJ) against ωB97M-V": {"on_each_member's_sign": {"agree": 3, "disagree": 0}, "on_each_pair's_order": {"agree": 3, "disagree": 0}, "mean_difference": -0.183, "mean_absolute_difference_as_percent_of_the_mean_size": 1.8, "mean_absolute_difference_in_changes_between_members_as_percent_of_their_mean_size": 1.1}, "r²SCAN-D4 against ωB97M-V": {"on_each_member's_sign": {"agree": 3, "disagree": 0}, "on_each_pair's_order": {"agree": 3, "disagree": 0}, "mean_difference": -0.293, "mean_absolute_difference_as_percent_of_the_mean_size": 2.9, "mean_absolute_difference_in_changes_between_members_as_percent_of_their_mean_size": 4.6}, "B2GP-PLYP-D3(BJ) against ωB97M-V": {"on_each_member's_sign": {"agree": 3, "disagree": 0}, "on_each_pair's_order": {"agree": 3, "disagree": 0}, "mean_difference": -0.0133, "mean_absolute_difference_as_percent_of_the_mean_size": 0.3, "mean_absolute_difference_in_changes_between_members_as_percent_of_their_mean_size": 1.8}}}, {"quantity": "the adiabatic electron affinity, in eV", "methods_and_checks": ["Single points in PySCF, in a triple-zeta basis with diffuse functions (quadruple zeta for CCSD(T)), on ωB97X-D3(BJ) structures, with a shared spin–orbit shift and, unless the value is vertical, zero-point energy. A member may never have been made. Each ion has the lowest form that any start reached. Other isomers weren't searched for, and may lie lower. The check that follows covers only the members that are marked as within it. On 36 measured adiabatic electron affinities of transition metals' compounds (mostly oxides and carbonyls, with only two halides), ωB97M-V is off by a mean of 0.20 eV (9.8%), which passes the limit of 12% that was set beforehand, as do its trends."], "members": [{"member": "TiCl4", "note": "ωB97M-V is 0.38 eV from CCSD(T) for this value, so the main value is unsure. CCSD(T) is unsure, since its triples move it by 0.69 eV for this value.", "ωB97M-V": 3.11, "PBE0-D3(BJ)": 2.84, "r²SCAN-D4": 2.45, "B2GP-PLYP-D3(BJ)": 2.64, "CCSD(T)": 2.73}, {"member": "TiCl3(OiPr)", "ωB97M-V": 2.4, "PBE0-D3(BJ)": 2.12, "r²SCAN-D4": 1.75, "B2GP-PLYP-D3(BJ)": 1.94}, {"member": "Ti(OiPr)4", "ωB97M-V": 0.6, "PBE0-D3(BJ)": 0.39, "r²SCAN-D4": 0.11, "B2GP-PLYP-D3(BJ)": 0.24}], "agreement": {"margin": 0.05, "all methods": {"on_each_member's_sign": {"agree": 3, "disagree": 0}, "on_each_pair's_order": {"agree": 3, "disagree": 0}}, "PBE0-D3(BJ) against ωB97M-V": {"on_each_member's_sign": {"agree": 3, "disagree": 0}, "on_each_pair's_order": {"agree": 3, "disagree": 0}, "mean_difference": -0.253, "mean_absolute_difference_as_percent_of_the_mean_size": 12.4, "mean_absolute_difference_in_changes_between_members_as_percent_of_their_mean_size": 2.8}, "r²SCAN-D4 against ωB97M-V": {"on_each_member's_sign": {"agree": 3, "disagree": 0}, "on_each_pair's_order": {"agree": 3, "disagree": 0}, "mean_difference": -0.6, "mean_absolute_difference_as_percent_of_the_mean_size": 29.5, "mean_absolute_difference_in_changes_between_members_as_percent_of_their_mean_size": 6.8}, "B2GP-PLYP-D3(BJ) against ωB97M-V": {"on_each_member's_sign": {"agree": 3, "disagree": 0}, "on_each_pair's_order": {"agree": 3, "disagree": 0}, "mean_difference": -0.43, "mean_absolute_difference_as_percent_of_the_mean_size": 21.1, "mean_absolute_difference_in_changes_between_members_as_percent_of_their_mean_size": 4.4}}}, {"quantity": "the peak of the total cross section for ionisation by electrons, in Å²", "methods_and_checks": ["The binary-encounter-Bethe (BEB) model, on PySCF's Hartree–Fock orbitals with its threshold moved to DFT's ionisation energy, or on G₀W₀'s levels from ωB97X-D3(BJ). Both have core potentials beyond Ne. On 1 measured peak cross section of a transition metal's compound, BEB on Hartree–Fock's levels is off by 0.30 Å² (2.0%), but that is too few to judge."], "members": [{"member": "TiCl4", "BEB on Hartree–Fock's levels": 14.7, "BEB on G₀W₀'s levels": 16.5}, {"member": "TiCl3(OiPr)", "BEB on Hartree–Fock's levels": 20.7, "BEB on G₀W₀'s levels": 23.5}, {"member": "Ti(OiPr)4", "BEB on Hartree–Fock's levels": 39.6, "BEB on G₀W₀'s levels": 46.5}], "agreement": {"BEB on G₀W₀'s levels against BEB on Hartree–Fock's levels": {"on_each_member's_sign": {"agree": 3, "disagree": 0}, "on_each_pair's_order": {"agree": 3, "disagree": 0}, "mean_difference": 3.83, "mean_absolute_difference_as_percent_of_the_mean_size": 15.3, "mean_absolute_difference_in_changes_between_members_as_percent_of_their_mean_size": 20.5}}}, {"quantity": "the mean static electronic polarisability, in Å³", "methods_and_checks": ["ωB97M-V without its VV10 term, in PySCF, with all electrons in x2c-TZVPPall and diffuse functions. The polarisability is the electronic part alone, from the dipole in small static fields. The check that follows covers only the members that are marked as within it. On 16 measured polarisabilities (of hydrides, halides, three metallocenes and OsO4), ωB97M-V is off by a mean of 0.31 Å³ (3.6%), which passes the limit of 6% that was set beforehand, as do its trends."], "members": [{"member": "TiCl4", "ωB97M-V": 13.9}, {"member": "TiCl3(OiPr)", "ωB97M-V": 18.2}, {"member": "Ti(OiPr)4", "ωB97M-V": 30.3}]}]}